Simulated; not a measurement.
{"series": "P in place of B at the dislocations of BP", "what_changes": "the dislocation", "about": "These values are gathered from the members' own records, and the series may have further members that aren't given here. A pair of members is compared in the methods that have both. The methods disagree on it if two put it in opposite orders, each by more than any stated margin, and it's otherwise too close to tell if one is within that margin. Signs are counted likewise. A percentage is null where the mean size is within the margin. Agreement between methods doesn't show that they're right.", "quantities": [{"quantity": "the binding energy at the best place found, with the Fermi level at mid-gap unless a note says otherwise, in eV (positive for attraction)", "methods_and_checks": ["Plane-wave PAW DFT, on periodic arrays of dislocations 1 to 4 nm apart. r²SCAN relaxed the structures, and the other methods are single points. This kind of calculation missed its small check against measurements. In Si, r²SCAN binds neutral O 44% and neutral B 90% more strongly than measured, and neutral Au 53% more weakly, though measurements average over sites. A weaker check of sites, mostly against images of nitride alloys, passed with 9 of 10: in eight cases in GaN, AlN and diamond (four from one experiment) r²SCAN puts the solute on the observed side of the core, as its size alone would, and in GaN it picks the dislocation that gathers more Al, but not the one that gathers more Mg. Binding energies in other hosts, and the charge levels, are unchecked."], "members": [{"member": "30° Shockley partial (B core)", "note": "Its charge is +2 at the core and +2 in the perfect crystal. Its record lists doubts.", "r²SCAN": 1.8, "HSE06": 1.85, "dielectric-dependent r²SCAN hybrid": 1.85}, {"member": "30° Shockley partial (P core)", "note": "Its charge is 0 at the core and +2 in the perfect crystal.", "r²SCAN": 1.02, "HSE06": 0.85, "dielectric-dependent r²SCAN hybrid": 0.94}], "agreement": {"margin": 0.03, "all methods": {"on_each_member's_sign": {"agree": 2, "disagree": 0}, "on_each_pair's_order": {"agree": 1, "disagree": 0}}, "HSE06 against r²SCAN": {"on_each_member's_sign": {"agree": 2, "disagree": 0}, "on_each_pair's_order": {"agree": 1, "disagree": 0}, "mean_difference": -0.06, "mean_absolute_difference_as_percent_of_the_mean_size": 7.8, "mean_absolute_difference_in_changes_between_members_as_percent_of_their_mean_size": 28.2}, "dielectric-dependent r²SCAN hybrid against r²SCAN": {"on_each_member's_sign": {"agree": 2, "disagree": 0}, "on_each_pair's_order": {"agree": 1, "disagree": 0}, "mean_difference": -0.015, "mean_absolute_difference_as_percent_of_the_mean_size": 4.6, "mean_absolute_difference_in_changes_between_members_as_percent_of_their_mean_size": 16.7}}}]}